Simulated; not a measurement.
{"formula": "La3Pd3Pt", "space_group": "Imm2", "property": "Bader charges", "method": {"name": "r²SCAN, with Bader's analysis of the density", "program": "our DFT code", "known_error": "In our tests on over 100 crystals, our DFT code's and VASP's mean charges of an element differed by 0.01 e in the median, and by about 0.3 e at most, in perchlorates, where our DFT code's match a calculation with all the electrons."}, "notes": ["Sites are numbered by element in the order of the structure's list, and are given only where an element's atoms differ by 0.05 e or more.", "A Bader charge is not an oxidation state: in a salt it's usually smaller, and in an alloy it also counts how the atoms share the space.", "Our own script averages the atoms' charges, and gives any maximum of the density on a bond between two like atoms of a non-metal or metalloid to those atoms.", "Electrons between the atoms, as in an electride, count as an atom's unless the density has a maximum there.", "The values leave out spin–orbit coupling."], "structure": {"cell": {"a": 3.976, "b": 4.319, "c": 19.912}, "sites": [["La", "2a", 0, 0, 0], ["La", "2a", 0, 0, 0.3633], ["La", "2b", 0, 0.5, 0.1776], ["Pd", "2a", 0, 0, 0.524], ["Pd", "2a", 0, 0, 0.8387], ["Pd", "2b", 0, 0.5, 0.7499], ["Pt", "2b", 0, 0.5, 0.6159]], "relaxed_in": "r²SCAN", "starting_structure": "a calculated one from the Alexandria database"}, "values": {"mean_charges_e": {"La": 1.49, "Pd": -1.07, "Pt": -1.27}, "charges_of_unlike_sites_e": {"La1": 1.42, "La2": 1.4, "La3": 1.65, "Pd1": -1.12, "Pd2": -1.19, "Pd3": -0.89}, "mean_basin_volumes_Å3": {"La": 22.5, "Pd": 25.8, "Pt": 26.2}}, "ground_state": {"method": "r²SCAN", "program": "our DFT code", "energy_above_hull_meV_per_atom": 64, "magnetic_order": "none"}, "run_times": {"this_property": ["Our DFT code, r²SCAN single point with Bader charges (7 atoms, 560 k-points): 51 s on 4 vCPUs (AMD EPYC)."]}}